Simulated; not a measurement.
{"formula": "MgAu6Ge", "space_group": "P4/mmm", "property": "Bader charges", "method": {"name": "r²SCAN, with Bader's analysis of the density", "program": "our DFT code", "known_error": "In our tests on over 100 crystals, our DFT code's and VASP's mean charges of an element differed by 0.01 e in the median, and by about 0.3 e at most, in perchlorates, where our DFT code's match a calculation with all the electrons."}, "notes": ["Sites are numbered by element in the order of the structure's list, and are given only where an element's atoms differ by 0.05 e or more.", "A Bader charge is not an oxidation state: in a salt it's usually smaller, and in an alloy it also counts how the atoms share the space.", "Our own script averages the atoms' charges, and gives any maximum of the density on a bond between two like atoms of a non-metal or metalloid to those atoms.", "Electrons between the atoms, as in an electride, count as an atom's unless the density has a maximum there.", "The values leave out spin–orbit coupling."], "structure": {"cell": {"a": 4.109, "c": 8.327}, "sites": [["Mg", "1a", 0, 0, 0], ["Au", "1c", 0.5, 0.5, 0], ["Au", "1d", 0.5, 0.5, 0.5], ["Au", "4i", 0, 0.5, 0.2448], ["Ge", "1b", 0, 0, 0.5]], "relaxed_in": "r²SCAN", "starting_structure": "a calculated one from the Alexandria database"}, "values": {"mean_charges_e": {"Mg": 1.66, "Au": -0.35, "Ge": 0.42}, "charges_of_unlike_sites_e": {"Au1": -0.49, "Au2": -0.18, "Au3": -0.35}, "mean_basin_volumes_Å3": {"Mg": 5.6, "Au": 19.9, "Ge": 15.6}}, "ground_state": {"method": "r²SCAN", "program": "our DFT code", "energy_above_hull_meV_per_atom": 102, "magnetic_order": "none"}, "run_times": {"this_property": ["Our DFT code, r²SCAN single point with Bader charges (8 atoms, 576 k-points): 26 s on 4 vCPUs (Intel Xeon)."]}}